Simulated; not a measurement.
{"formula": "Sr3SmRhO6", "space_group": "R-3c", "property": "phonon spectrum", "method": {"name": "harmonic phonons by finite displacements in r²SCAN", "program": "Our DFT code for the forces and phonopy 4.13 for the interpolation, with our own scripts for the force constants and sums", "known_error": "In our tests of r²SCAN on insulators without moments, the highest optical frequency at Γ, without any longitudinal shift, was typically 1.3% from the measured one (91 crystals) and the entropy at 298 K 1.2% (62), with nine in ten within about 6 and 4%, but one soft polar mode was 30% too low."}, "notes": ["The force constants are from frozen waves at 4 distinct wavevectors, on a superlattice that is at least 13 Å across.", "The LO–TO splitting is from Born charges and ε∞ found by perturbation theory in our DFT code with r²SCAN.", "The optical frequencies at Γ are without the shift of the longitudinal modes.", "The sums over the modes are given whether or not the crystal survives to each temperature, and leave out anharmonicity and thermal expansion.", "The sums also lack the part of the 4f electrons that are held in the core.", "An instability between the calculated wavevectors could be missed, as could a weak one to a uniform strain.", "The Debye temperature is that of a Debye spectrum with the same mean frequency, and can lie far from the usual one, which rests on the sound waves.", "The dispersion's lines are in the reciprocal axes of the conventional cell, and run from Γ up to the wave that doubles the primitive cell. A point with * is interpolated, which is least sure for the lowest branches, and can make a real mode imaginary. At ζ = 0 the longitudinal modes have their shift for that direction.", "Wavevectors q are in the reciprocal axes of the conventional cell.", "Our tests of these vibrations against measurement had no crystal with a partly filled 4f shell in the core.", "The remaining notes are on the crystal's structure and ground state.", "Sm is calculated as trivalent, with its 4f electrons held in the core, so their moment and levels are left out. Its PAW file is pslibrary's, regenerated with an added f projector that was set by agreement with VASP.", "Sm's empty 4f level may really lie below the conduction band, and narrow the gap.", "The gap in r²SCAN is usually too narrow, unless a real 4f level lies inside it."], "values": {"has_imaginary_modes": false, "highest_frequency_cm-1": 585, "optical_frequencies_at_gamma_cm-1": [90, 90, 112, 114, 117, 117, 118, 123, 123, 133, 141, 141, 142, 152, 152, 157, 157, 165, 165, 165, 184, 184, 187, 198, 198, 211, 216, 218, 222, 244, 252, 252, 289, 298, 298, 311, 311, 332, 332, 366, 366, 373, 373, 389, 389, 392, 393, 406, 406, 435, 461, 472, 472, 479, 501, 501, 518, 518, 520, 520, 532, 532, 567], "highest_longitudinal_frequency_at_gamma_cm-1": 585, "frequencies_at_zone_boundary_cm-1": {"q = (1/2, 0, 1/2)": [64, 64, 74, 74, 113, 113, 118, 118, 124, 124, 128, 128, 132, 132, 137, 137, 142, 142, 152, 152, 166, 166, 179, 179, 184, 184, 193, 193, 197, 197, 243, 243, 261, 261, 265, 265, 292, 292, 323, 323, 334, 334, 371, 371, 380, 380, 383, 383, 394, 394, 411, 411, 462, 462, 490, 490, 490, 490, 501, 501, 513, 513, 555, 555, 560, 560], "q = (0, 1/2, 1)": [75, 84, 89, 103, 104, 106, 107, 111, 114, 120, 128, 130, 133, 135, 143, 145, 147, 152, 157, 164, 166, 167, 175, 180, 181, 183, 185, 188, 192, 200, 225, 229, 238, 265, 266, 269, 291, 303, 312, 327, 336, 338, 359, 376, 376, 377, 386, 392, 394, 395, 405, 430, 466, 466, 481, 483, 485, 499, 506, 507, 525, 526, 534, 539, 567, 573], "q = (0, 0, 3/2)": [102, 102, 102, 102, 110, 110, 119, 119, 119, 119, 120, 120, 135, 135, 135, 135, 159, 159, 164, 164, 164, 164, 170, 170, 175, 175, 175, 175, 188, 188, 236, 236, 257, 257, 257, 257, 295, 295, 332, 332, 332, 332, 370, 370, 370, 370, 394, 394, 394, 394, 401, 401, 481, 481, 481, 481, 484, 484, 516, 516, 545, 545, 545, 545, 549, 549]}, "dispersion_cm-1": {"(ζ, 0, 0)": {"ζ = 0": [0, 0, 0, 90, 90, 112, 114, 117, 117, 118, 123, 123, 133, 141, 142, 142, 152, 152, 157, 158, 165, 165, 180, 184, 187, 198, 198, 211, 216, 218, 222, 235, 244, 252, 252, 289, 298, 302, 311, 311, 332, 340, 366, 366, 373, 373, 389, 389, 393, 393, 406, 406, 435, 461, 472, 479, 501, 501, 505, 518, 520, 520, 532, 532, 567, 585], "ζ = 3/4*": [79, 81, 88, 91, 107, 112, 113, 113, 117, 119, 126, 126, 128, 141, 142, 145, 147, 153, 159, 164, 165, 168, 172, 174, 176, 181, 186, 190, 195, 204, 226, 230, 236, 253, 271, 277, 294, 302, 316, 331, 333, 334, 368, 372, 377, 381, 381, 389, 390, 396, 402, 426, 465, 469, 480, 485, 490, 496, 501, 512, 528, 530, 534, 542, 565, 567], "ζ = 3/2": [75, 84, 89, 103, 104, 106, 107, 111, 114, 120, 128, 130, 133, 135, 143, 145, 147, 152, 157, 164, 166, 167, 175, 180, 181, 183, 185, 188, 192, 200, 225, 229, 238, 265, 266, 269, 291, 303, 312, 327, 336, 338, 359, 376, 376, 377, 386, 392, 394, 395, 405, 430, 466, 466, 481, 483, 485, 499, 506, 507, 525, 526, 534, 539, 567, 573]}, "(ζ, ζ, 0)": {"ζ = 0": [0, 0, 0, 90, 90, 112, 114, 117, 117, 118, 123, 123, 133, 141, 142, 142, 152, 152, 157, 158, 165, 165, 180, 184, 187, 198, 198, 211, 216, 218, 222, 235, 244, 252, 252, 289, 298, 302, 311, 311, 332, 340, 366, 366, 373, 373, 389, 389, 393, 393, 406, 406, 435, 461, 472, 479, 501, 501, 505, 518, 520, 520, 532, 532, 567, 585], "ζ = 1/3*": [59, 68, 87, 100, 103, 106, 108, 115, 119, 121, 127, 127, 130, 135, 136, 140, 149, 154, 162, 163, 167, 168, 175, 176, 183, 187, 189, 195, 198, 214, 223, 228, 238, 259, 261, 277, 291, 309, 310, 325, 332, 339, 359, 375, 376, 377, 382, 390, 394, 395, 402, 425, 457, 471, 484, 485, 490, 495, 500, 505, 521, 529, 533, 539, 567, 577], "ζ = 1/2": [75, 84, 89, 103, 104, 106, 107, 111, 114, 120, 128, 130, 133, 135, 143, 145, 147, 152, 157, 164, 166, 167, 175, 180, 181, 183, 185, 188, 192, 200, 225, 229, 238, 265, 266, 269, 291, 303, 312, 327, 336, 338, 359, 376, 376, 377, 386, 392, 394, 395, 405, 430, 466, 466, 481, 483, 485, 499, 506, 507, 525, 526, 534, 539, 567, 573]}, "(0, 0, ζ)": {"ζ = 0": [0, 0, 0, 90, 90, 112, 115, 117, 117, 118, 123, 123, 137, 141, 141, 142, 152, 152, 157, 157, 165, 165, 165, 184, 184, 187, 198, 198, 211, 216, 218, 243, 252, 252, 274, 289, 298, 298, 311, 311, 332, 332, 366, 366, 373, 373, 389, 389, 393, 406, 406, 430, 461, 472, 472, 479, 501, 501, 518, 518, 520, 520, 532, 532, 556, 567], "ζ = 3/4*": [68, 68, 93, 93, 101, 106, 112, 112, 120, 120, 125, 133, 135, 135, 135, 146, 150, 150, 161, 161, 166, 168, 168, 172, 172, 173, 189, 191, 196, 196, 235, 245, 248, 248, 272, 285, 285, 303, 323, 323, 337, 337, 373, 373, 382, 382, 384, 384, 394, 394, 400, 429, 463, 470, 470, 491, 492, 492, 495, 516, 516, 538, 547, 548, 548, 562], "ζ = 3/2": [102, 102, 102, 102, 110, 110, 119, 119, 119, 119, 120, 120, 135, 135, 135, 135, 159, 159, 164, 164, 164, 164, 170, 170, 175, 175, 175, 175, 188, 188, 236, 236, 257, 257, 257, 257, 295, 295, 332, 332, 332, 332, 370, 370, 370, 370, 394, 394, 394, 394, 401, 401, 481, 481, 481, 481, 484, 484, 516, 516, 545, 545, 545, 545, 549, 549]}}, "density_of_states": {"bin_width_cm-1": 40, "percent_of_modes": [0, 3, 11, 15, 16, 4, 6, 5, 5, 12, 3, 4, 10, 5, 3]}, "mean_frequency_cm-1": 283, "mean_frequency_by_element_cm-1": {"Sr": 143, "Sm": 158, "Rh": 246, "O": 380}, "debye_temperature_of_the_mean_frequency_K": 543, "widest_gap_cm-1": 19, "branch_groups": [{"branches": 42, "range_cm-1": [0, 340], "kinetic_energy_percent": {"Sr": 43, "O": 33, "Sm": 13, "Rh": 11}}, {"branches": 24, "range_cm-1": [359, 585], "kinetic_energy_percent": {"O": 93}}], "zero_point_energy_meV_per_atom": 52.6, "vibrational_free_energy_meV_per_atom": {"50 K": 52, "100 K": 50, "200 K": 39, "298 K": 19, "600 K": -82, "1000 K": -272}, "vibrational_entropy_J_per_K_mol_atoms": {"50 K": 1.5, "100 K": 6.2, "200 K": 15.8, "298 K": 23.5, "600 K": 39.3, "1000 K": 51.7}, "isochoric_heat_capacity_J_per_K_mol_atoms": {"50 K": 3.8, "100 K": 10.1, "200 K": 17.6, "298 K": 20.9, "600 K": 23.8, "1000 K": 24.5}, "isochoric_specific_heat_at_298_K_J_per_g_K": 0.375, "mean_on_site_force_constant_N_per_m": {"Sr": 115, "Sm": 293, "Rh": 469, "O": 150}, "rms_displacement_along_one_axis_at_298_K_Å": {"Sr": 0.076, "Sm": 0.064, "Rh": 0.056, "O": 0.083}, "rms_displacement_along_one_axis_at_0_K_Å": {"Sr": 0.039, "Sm": 0.03, "Rh": 0.03, "O": 0.057}, "rms_displacement_by_axis_at_298_K_Å": {"Sr": {"c": 0.075, "perpendicular to c": 0.076}, "Sm": {"c": 0.057, "perpendicular to c": 0.067}, "Rh": {"c": 0.052, "perpendicular to c": 0.058}, "O": {"c": 0.075, "perpendicular to c": 0.086}}}, "structure": {"cell": {"a": 9.808, "c": 11.466}, "sites": [["Sr", "18e", 0.3698, 0, 0.25], ["Sm", "6a", 0, 0, 0.25], ["Rh", "6b", 0, 0, 0], ["O", "36f", 0.0235, 0.1816, 0.3908]], "relaxed_in": "r²SCAN", "starting_structure": "a calculated one from the Materials Project"}, "ground_state": {"method": "r²SCAN", "program": "our DFT code", "energy_above_hull_meV_per_atom": 0, "magnetic_order_without_4f_moments": "none"}, "notes_on_the_results": {"notes": ["The zone's boundary is listed only where a wave doubles the cell. The softest mode there has 41% of its kinetic energy on Sr, 35% on Sm, 14% on O and 11% on Rh, and moves the atoms mostly perpendicular to c. Sm moves furthest."]}, "run_times": {"this_property": ["Our DFT code, r²SCAN single point (22 atoms, 128 k-points): 29 s on 4 vCPUs (AMD EPYC).", "Our DFT code, r²SCAN single point, 56 runs: from 22 s (22 atoms, 128 k-points) to 71 s (44 atoms, 64 k-points) on 16 vCPUs (AMD EPYC), summing to 46 min.", "Our DFT code, r²SCAN DFPT permittivity and Born charges with their ground state (22 atoms, 54 k-points, 96-point k-mesh for the field's response in a reduced basis): 3.3 min on 16 vCPUs (AMD EPYC).", "phonopy, phonon spectrum and thermal properties from given force constants (22 atoms): 4 s on 4 vCPUs (AMD EPYC).", "phonopy, phonon density of states from given force constants (22 atoms): 2 s on 4 vCPUs (AMD EPYC).", "phonopy, phonon dispersion from given force constants (22 atoms): 2 s on 4 vCPUs (AMD EPYC).", "Together these used 13 vCPU-hours."]}}